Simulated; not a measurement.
{"formula": "Ba2Ag3Sn", "space_group": "Fmmm", "property": "optical response and colour of a metal", "method": {"name": "r²SCAN", "program": "dft", "known_error": "In our tests on 21 metals, its reflectance near 633 nm missed the measured one by 4 percentage points in the median, but by 19 to 28 in copper, TiN and AuAl₂, and in an earlier test by 38 in VN."}, "notes": ["The spectrum is that of independent particles, without local fields or spin–orbit coupling. The free electrons' damping isn't calculated, but taken as 0.1 eV. The transitions between bands are smeared by 0.1 eV, and their lifetimes, which would smooth peaks and dips, are left out.", "A reflectance is a flat surface's at normal incidence, and the colour is that of its mirror reflection in daylight. They and ε are means over polarisations. The film is free-standing and has that mean ε, and the sunlight is AM1.5G. The sphere is far smaller than the wavelength, and a value for a range is a mean over photon energy.", "r²SCAN puts the filled d bands of Ag too high, so any transitions from them begin too low, in a true metal by some tenths of an eV.", "The lowest plasmon is taken as the first energy at which ε₁ rises through zero with an ε₂ under 2, or under 5 if that zero is sharp. The strongest peak of energy loss can lie far higher."], "structure": {"cell": {"a": 9.292, "b": 9.626, "c": 16.911}, "sites": [["Ba", "8f", 0.25, 0.25, 0.25], ["Ba", "8g", 0.2433, 0, 0], ["Ag", "8i", 0, 0, 0.1671], ["Ag", "16m", 0, 0.2499, 0.4177], ["Sn", "8i", 0, 0, 0.3348]], "relaxed_in": "r²SCAN", "starting_structure": "a calculated one from the Alexandria database"}, "values": {"unscreened_plasma_energy_of_free_electrons_eV": 2.41, "least_unscreened_plasma_energy_over_polarisations_eV": 1.09, "polarisation_of_plasmon_and_onset": "along c", "lowest_plasmon_eV": 7.86, "interband_onset_eV": null, "reflectance_percent": {"450 nm": 46, "550 nm": 61, "633 nm": 63, "650 nm": 62}, "permittivity_at_633_nm": {"ε1": -8.3, "ε2": 14}, "interband_ε2": {"0.5 eV": 33, "0.75 eV": 30, "1 eV": 25, "1.25 eV": 26, "1.5 eV": 20, "2 eV": 13, "3 eV": 4.1, "5 eV": 5.2}, "plasmonic_quality_−ε1/ε2_at_633_nm": 0.6, "colour_CIELAB": {"L*": 82, "a*": -3, "b*": 15, "C*": 15}, "sunlight_absorbed_by_an_opaque_piece_percent": 44, "daylight_through_a_10_nm_film_percent": 43, "width_of_hyperbolic_range_eV": 0.0, "absorption_of_a_small_sphere_in_water_um2_per_um3": {"400 to 700 nm": 38, "700 to 1350 nm": 5.7}, "mean_interband_ε2_from_800_to_2500_nm": 27}, "ground_state": {"method": "r²SCAN", "program": "dft", "energy_above_hull_meV_per_atom": 48, "magnetic_order": "none"}, "notes_on_the_results": {"notes": ["The free electrons' plasma energy is 2.41 eV (1.1 along a, 2.5 along b and 3.2 along c). The plasmon is given for light polarised along c, where the crystal conducts best. That polarisation's ε₁ first rises through zero at 1.16 eV, but with an ε₂ of 21 that is too damped to count as a plasmon. The lowest zero that is sharp, or has little loss, is the plasmon at 7.86 eV. By axis, the lowest plasmons are: 7.87 eV (a zero at 0.21 eV is too damped) along a, 7.77 eV (a zero at 0.62 eV is too damped) along b and 7.86 eV (a zero at 1.16 eV is too damped) along c.", "Up to 8 eV, the mean ε₂ of the transitions between bands has a local peak of 6.1 at 4.3 eV. For light polarised along c, the ε₂ of the transitions between bands is already over 1 at 0.3 eV, the lowest energy that is looked at, so no onset is given. A clear window, in which it stays under 1 just above the plasmon, is looked for only where the plasmon lies under 5 eV.", "At 633 nm, by axis, ε is −1.9 + 15i along a, −13 + 14i along b and −9.7 + 12i along c. Depending on the polarisation, it reflects 52% along a, 71% along b and 66% along c, a contrast of 19 points.", "Between 0.5 and 5 eV, a small sphere of it in water absorbs with its most prominent peak at 2.78 eV, where its cross-section for each volume is 67 μm² per μm³ and ε is −3.5 + 3.5i for the polarisation that absorbs most. The sphere's plasmon needs ε₁ near −3.5 and a small ε₂.", "From 0.3 eV, the lowest energy that is looked at, to 1.86 eV, ε₁ is negative for one polarisation and positive for another, and that is the widest of several such stretches. But to count as hyperbolic it has to be larger in size than ε₂ in both, and no such range is 0.05 eV wide. Within that stretch it comes nearest at 0.32 eV, where ε is 12 + 12i along a, −55 + 93i along b and −86 + 92i along c."]}, "run_times": {"this_property": ["r²SCAN single point with independent-particle optics (12 atoms, 189 k-points, 214 bands, k·p interpolation between the k-points): 3.9 min on 4 vCPUs (AMD EPYC)."]}}